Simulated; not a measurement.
{"material": "amorphous Ta₄₀La₃₆Hf₂₄ oxide", "family": "amorphous high-κ oxides", "design": {"base": "Hf", "second": "La", "second_percent": 36, "third": "Ta", "third_percent": 40, "fourth": null, "fourth_percent": 0, "nitrogen": 0}, "nominal_atomic_percent": {"Hf": 7.95, "La": 11.92, "O": 66.89, "Ta": 13.25}, "method": "One cell of this glass, which learned potentials quenched from the melt and DFT then relaxed. One cell's values scatter about the glass's. Springs kept the hot anions from pairing. So fast a quench leaves more disorder than a real glass has, and the composition may really crystallise or unmix. VASP then calculated the cells in r²SCAN+rVV10 at one k-point, without spin. A cell counts as relaxed if no force is over 0.15 eV/Å. A learned potential proposes how the ions follow a strain or a field, and directions in which it slides are pinned. That can leave one cell's modulus a fifth too high. The moduli are Voigt's averages, an upper bound. Neighbours are counted within 1.32 times the cation's usual distance to its three nearest anions, and their means are over the cations. The mean bond length averages each kind of bond's median. The formation energy is from the elements' crystals and molecules, whose runs had their own cutoff and k-meshes, with no correction. The electrons' responses are plain r²SCAN's. The spectrum is of independent electrons on a finer mesh, with the empty bands raised by HSE06's shift. Tauc's line is fitted where α is 30,000 to 200,000 per cm, and no gap is given where it ends well below the cells' lowest transitions. The index is at 633 nm, from ε∞ in a finite field, with that spectrum's dispersion.", "check_against_measurements": {"summary": "Against measurements on dense films and bulk glasses of oxides and oxynitrides, this method's mean error, and its root-mean-square error in a change, were: density 1% low and 5% (45 cases); Young's modulus 18% low and 21% (29 cases); index 1% high and 3% (34 cases); dielectric constant κ 3% low and 37% (76 cases); Tauc gap 13% low and 23% (31 cases, and 1 with no value). Over amorphous materials of all sorts, they were 1% high and 2% for 50 bond lengths, and 1% high and 13% for 53 coordination numbers. No formation energy or thermal conductivity was compared.", "properties": {"density": {"bar": "met", "least_change_taken_as_resolved": "12%"}, "Young's modulus": {"bar": "missed, with an error in a change of 21% (23% among films), against a bar of 11% and 64% for predicting no change", "least_change_taken_as_resolved": "26%"}, "refractive index": {"bar": "missed, with an error in a change of 4.1% among films, against a bar of 3.5% and 19% for predicting no change", "least_change_taken_as_resolved": "7%"}, "dielectric constant κ": {"bar": "missed, with an error in a change of 37% (45% among films), against a bar of 15% and 90% for predicting no change", "least_change_taken_as_resolved": "57%"}, "Tauc gap": {"bar": "missed, with an error in a change of 23%, against a bar of 9% and 39% for predicting no change", "least_change_taken_as_resolved": "26%"}, "mean bond length": {"bar": "missed, with an error in a change of 2.7% among films, against a bar of 2% and 22% for predicting no change", "least_change_taken_as_resolved": "4%"}, "mean coordination number": {"bar": "missed, with an error in a change of 13% (15% among films), against a bar of 10% and 69% for predicting no change", "least_change_taken_as_resolved": "17%"}}}, "known_limit": "In the comparison with measurements, five of nine films with much La or Zr had a calculated κ of 1.6 to 1.8 times the measured one, though two of LaLuO₃ had a third too little. So a rise in κ that comes from adding either may not be real.", "atoms_in_the_cell": {"Hf": 8, "La": 13, "O": 68, "Ta": 13}, "density_g_per_cm3": 7.523, "youngs_modulus_gpa": 92.141, "mean_coordination": 6.441, "mean_bond_length_angstrom": 2.231, "formation_energy_ev_per_atom": -3.493, "bulk_modulus_gpa": 72.06, "shear_modulus_gpa": 35.8, "failures": [], "structure_from_the_learned_potential": {"cubic_cell_side_angstrom": 11.453, "positions_angstrom": {"Hf": [[8.36, 0.992, 4.359], [0.073, 1.742, 9.15], [8.305, 4.098, 9.288], [10.892, 3.796, 3.227], [2.143, 0.445, 0.062], [8.943, 7.278, 8.846], [1.475, 6.081, 1.777], [2.375, 9.774, 3.271]], "La": [[8.325, 0.691, 8.293], [10.638, 9.993, 10.532], [2.6, 2.183, 3.067], [9.036, 1.757, 0.415], [6.706, 9.361, 10.454], [10.886, 9.817, 6.56], [9.005, 5.692, 0.718], [5.672, 5.102, 11.136], [3.264, 10.095, 8.779], [6.403, 6.218, 6.302], [6.415, 8.143, 2.748], [4.835, 0.228, 5.409], [0.622, 6.365, 9.813]], "O": [[5.213, 9.78, 6.894], [4.007, 0.24, 10.542], [11.009, 6.978, 0.844], [2.116, 1.725, 9.623], [3.07, 8.409, 4.631], [5.372, 10.251, 3.462], [10.811, 8.211, 8.904], [2.174, 2.451, 0.674], [6.779, 2.535, 9.162], [3.544, 9.267, 1.617], [5.639, 7.36, 0.566], [10.665, 5.95, 3.207], [0.58, 10.171, 4.215], [4.358, 3.021, 10.492], [0.847, 1.83, 7.149], [10.48, 4.406, 5.38], [10.561, 9.85, 1.843], [1.904, 7.559, 11.372], [1.806, 9.281, 6.894], [7.506, 5.931, 9.948], [6.893, 5.069, 1.888], [6.404, 1.243, 0.399], [2.995, 11.403, 4.2], [6.638, 3.835, 5.006], [1.629, 10.344, 10.384], [11.434, 0.967, 11.044], [8.704, 11.315, 10.478], [6.546, 1.175, 3.317], [8.682, 7.667, 2.101], [5.453, 6.192, 4.01], [3.445, 6.31, 1.557], [7.211, 11.183, 5.64], [3.267, 2.377, 5.459], [10.793, 11.437, 8.418], [10.142, 8.214, 4.389], [3.858, 6.352, 6.376], [8.399, 5.748, 4.828], [6.183, 11.384, 9.171], [7.934, 3.739, 11.228], [8.928, 2.95, 3.832], [1.337, 11.291, 1.959], [10.158, 3.743, 1.445], [9.608, 7.105, 6.82], [1.099, 7.953, 2.701], [3.288, 5.356, 10.114], [1.361, 4.382, 2.955], [4.506, 3.593, 2.746], [9.647, 2.541, 9.301], [6.558, 10.071, 1.18], [3.938, 0.612, 1.67], [2.352, 7.081, 8.194], [8.719, 8.363, 10.487], [7.108, 7.953, 7.925], [8.064, 4.585, 7.282], [8.555, 2.037, 6.189], [1.331, 4.857, 0.199], [3.693, 0.678, 7.524], [5.43, 5.62, 8.471], [0.158, 1.819, 3.381], [0.733, 6.805, 5.703], [0.864, 3.818, 9.393], [8.686, 9.924, 7.461], [4.334, 8.598, 10.164], [9.872, 5.542, 9.499], [9.29, 0.586, 2.525], [3.178, 3.848, 7.858], [9.989, 11.36, 4.832], [7.052, 8.274, 5.155]], "Ta": [[5.66, 0.04, 2.053], [5.917, 4.54, 3.366], [10.206, 6.477, 5.18], [8.601, 3.844, 5.571], [10.556, 8.051, 2.433], [7.031, 9.43, 6.58], [5.516, 1.428, 10.227], [3.646, 5.614, 8.212], [11.073, 11.409, 3.107], [2.643, 2.16, 7.163], [2.323, 7.638, 6.15], [2.338, 3.555, 10.59], [3.678, 7.893, 0.393]]}}, "structure_relaxed_by_dft": {"cubic_cell_side_angstrom": 11.379, "positions_angstrom": {"Hf": [[8.296, 0.976, 4.362], [0.059, 1.736, 9.068], [8.209, 4.053, 9.224], [10.824, 3.782, 3.188], [2.129, 0.42, 0.071], [8.88, 7.23, 8.758], [1.471, 6.074, 1.76], [2.394, 9.731, 3.232]], "La": [[8.277, 0.645, 8.212], [10.577, 9.91, 10.463], [2.585, 2.199, 3.059], [8.991, 1.741, 0.409], [6.704, 9.299, 10.448], [10.815, 9.703, 6.531], [8.939, 5.702, 0.658], [5.622, 5.036, 11.12], [3.266, 10.015, 8.688], [6.353, 6.134, 6.251], [6.347, 8.046, 2.763], [4.788, 0.26, 5.4], [0.625, 6.319, 9.729]], "O": [[5.086, 9.665, 6.83], [3.969, 0.209, 10.474], [10.944, 6.98, 0.802], [2.108, 1.721, 9.51], [3.097, 8.353, 4.56], [5.254, 10.168, 3.47], [10.755, 8.152, 8.804], [2.13, 2.427, 0.654], [6.726, 2.492, 9.037], [3.544, 9.265, 1.542], [5.636, 7.334, 0.561], [10.623, 5.942, 3.154], [0.597, 10.101, 4.19], [4.324, 2.985, 10.407], [0.826, 1.807, 7.075], [10.449, 4.391, 5.337], [10.486, 9.834, 1.794], [1.884, 7.51, 11.308], [1.808, 9.266, 6.819], [7.448, 5.887, 9.925], [6.902, 5.1, 1.902], [6.337, 1.195, 0.38], [2.943, 11.374, 4.201], [6.604, 3.79, 5.018], [1.616, 10.257, 10.31], [11.358, 0.957, 10.96], [8.62, 11.208, 10.425], [6.456, 1.166, 3.352], [8.618, 7.657, 2.076], [5.385, 6.099, 3.99], [3.453, 6.286, 1.559], [7.172, 11.115, 5.695], [3.276, 2.403, 5.449], [10.699, 11.349, 8.348], [10.083, 8.191, 4.343], [3.868, 6.321, 6.349], [8.357, 5.703, 4.758], [6.12, 11.249, 9.062], [7.802, 3.676, 11.157], [8.868, 2.925, 3.798], [1.328, 11.223, 1.948], [10.084, 3.737, 1.409], [9.535, 7.082, 6.75], [1.113, 7.958, 2.661], [3.282, 5.358, 10.098], [1.369, 4.363, 2.929], [4.522, 3.557, 2.623], [9.568, 2.527, 9.246], [6.568, 9.994, 1.253], [3.884, 0.615, 1.66], [2.386, 7.115, 8.159], [8.697, 8.254, 10.445], [6.994, 7.847, 7.901], [8.038, 4.598, 7.239], [8.534, 2.022, 6.176], [1.321, 4.843, 0.199], [3.733, 0.726, 7.526], [5.45, 5.482, 8.416], [0.157, 1.825, 3.36], [0.742, 6.782, 5.654], [0.799, 3.791, 9.354], [8.599, 9.76, 7.506], [4.341, 8.505, 10.047], [9.796, 5.505, 9.433], [9.198, 0.574, 2.529], [3.047, 3.897, 7.843], [9.92, 11.279, 4.826], [7.009, 8.208, 5.137]], "Ta": [[5.604, 0.029, 2.062], [5.918, 4.468, 3.339], [10.161, 6.445, 5.117], [8.575, 3.82, 5.541], [10.485, 8.037, 2.393], [6.926, 9.338, 6.585], [5.467, 1.385, 10.119], [3.656, 5.617, 8.198], [10.999, 11.338, 3.103], [2.618, 2.171, 7.154], [2.348, 7.61, 6.098], [2.316, 3.536, 10.515], [3.668, 7.847, 0.36]]}}, "run_times": ["melt and quench on the learned potential PET-MAD-S 1.6 (with VASP's single points, to correct its pressure), 6 runs (97 to 103 atoms): 6,123 to 11,143 s each on 4 vCPUs (AMD EPYC).", "r²SCAN+rVV10 relaxation in VASP, 6 runs (97 to 103 atoms): 510 to 6,084 s each on 16 vCPUs (AMD EPYC).", "r²SCAN response to a field in VASP, 4 runs (97 to 103 atoms): 1,760 to 4,376 s each on 16 vCPUs (AMD EPYC).", "r²SCAN+rVV10 force constants in VASP, 4 runs (97 to 103 atoms): 652 to 1,255 s each on 16 vCPUs (AMD EPYC, Intel Xeon).", "r²SCAN+rVV10 elastic constants in VASP, 5 runs (97 to 103 atoms): 1,685 to 2,225 s each on 16 vCPUs (AMD EPYC, Intel Xeon).", "HSE06 levels in VASP, 4 runs (97 to 103 atoms): 532 to 574 s each on 16 vCPUs (AMD EPYC).", "r²SCAN optical spectrum in VASP, 4 runs (97 to 103 atoms): 1,161 to 1,778 s each on 16 vCPUs (AMD EPYC).", "r²SCAN+rVV10 elastic constants in VASP, with no result: 2,021 s on 16 vCPUs (AMD EPYC)."]}